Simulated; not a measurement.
{"formula": "Ni3PdSi4", "space_group": "P2_1/m", "property": "surface energy and work function", "of": {"face": "(0 0 1)", "termination": "Si, with Ni at 0.69 Å beneath it as cut"}, "method": {"name": "r²SCAN on a slab", "program": "dft", "known_error": "In our r²SCAN tests, work functions were 0.2 eV too low on average and up to 0.7 (37 faces of 16 crystals), and five elements' mean surface energies within 21% of measurement; compounds' are untested."}, "notes": ["The slab has no spin, so any moment that Ni would take up at the face is left out.", "The surface stress is rough: in our test on one face of a metal, it went from 0.8 to 1.9 N/m with the mesh and the thickness.", "The cut breaks 11.3 Ni–Ni (2.84 Å), 11.3 Ni–Si (2.26 Å) and 11.3 Pd–Si (2.49 Å) bonds per nm², for the two new faces together.", "The slab is bare and stoichiometric. A learned potential (PET-OMat) chose its cut and starting positions, from which r²SCAN relaxed it. A reconstruction may have been missed, and no other thickness was tried."], "structure": {"cell": {"a": 5.247, "b": 3.362, "c": 11.474, "beta": 90.28}, "sites": [["Ni", "2e", 0.0026, 0.25, 0.3509], ["Ni", "2e", 0.5063, 0.25, 0.4103], ["Ni", "2e", 0.5079, 0.25, 0.9006], ["Pd", "2e", 0.0063, 0.25, 0.8412], ["Si", "2e", 0.1786, 0.25, 0.5395], ["Si", "2e", 0.2023, 0.25, 0.0392], ["Si", "2e", 0.6615, 0.25, 0.2203], ["Si", "2e", 0.6766, 0.25, 0.6979]], "relaxed_in": "r²SCAN", "starting_structure": "an ordered model of a disordered alloy, made by putting other elements into a structure from the Materials Project or the Crystallography Open Database and relaxing it with the learned potential PET-OMat", "slab": {"atoms": 32, "thickness_A": 11.5, "surface_cell": {"a": 5.25, "b": 6.72, "gamma": 90.0}}}, "values": {"surface_energy_J_per_m2": 1.68, "work_function_eV": 4.69, "tensile_surface_stress_averaged_over_directions_N_per_m": 0.6, "outer_atoms_move_out_from_slab_middle_A": {"Si": {"least": -0.23, "greatest": -0.11}}}, "ground_state": {"method": "r²SCAN", "program": "dft", "energy_above_hull_meV_per_atom": 32, "magnetic_order": "none"}, "notes_on_the_results": {"notes": ["Relaxing doubles the face's cell."]}, "run_times": {"this_property": ["The learned potential PET-OMat, first guess at the structure, which DFT may not use (16 atoms): 9 s on 4 vCPUs (Intel Xeon).", "The learned potential PET-OMat, screening and relaxations of candidate slabs, 3 runs (at most 112 atoms): from 45 s (1 face) to 3.4 min (15 faces) on 16 vCPUs, summing to 5.2 min.", "r²SCAN relaxation in a fixed cell, 4 runs (cell with vacuum): from 51 s (32 atoms, 42 k-points, 6 steps) to 3.9 min (64 atoms, 24 k-points, 7 steps) on 16 vCPUs, summing to 7.0 min.", "r²SCAN single point, 8 runs: from 29 s (16 atoms, 1,105 k-points) to 1.8 min (64 atoms, 45 k-points, cell with vacuum) on 16 vCPUs (AMD EPYC), summing to 8.9 min.", "Together these used 5.7 vCPU-hours.", "These runs were for 4 cuts of its faces together."]}}